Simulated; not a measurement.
{"formula": "LaMg11Rh", "space_group": "C2/m", "property": "orbital make-up of the electronic states", "method": {"name": "r²SCAN, with Löwdin's projections of the states", "program": "our DFT code", "known_error": "In our tests on 61 crystals, our DFT code and VASP agreed within 0.05 eV on a centre and 1 point on a share nine times in ten, but another choice of orbitals often changes a share by 10 to 60% of itself, and typically moves a centre by 0.1 eV, or by 0.3 for an early metal's d and 0.7 for a metal's p."}, "notes": ["Our DFT code projects the states on free atoms' orbitals, made orthogonal by Löwdin's method, and our own script averages over energy, so counts and shares are approximate.", "A shell's centre is the mean energy of the middle 80% of its filled states, over all its element's atoms, and its marks are the means around their 10% and 90% points. Its count includes its share of the bonds, so a formally empty shell has one too.", "Energies are from the Fermi level, and states are counted down to −12 eV, or −17 for La 5d. A shell may have gaps between its marks, so its centre is a mean and needn't be a level. Weight in a distant band can pull a mark far out, and the centre too.", "Densities of states are of both spins, and are converged to about 5%, except beside narrow peaks and in dips. Those at the Fermi level are averaged over about 0.1 eV, so beside a steep edge they take in its tail.", "The d shell of La is wide enough to take in part of the neighbours' states, so its weight in the filled states and at the Fermi level can be too high.", "The f shell of La is empty in the free atom, so its count is mixed in from other states, and its weight in the filled states and at the Fermi level depends much on the projection."], "caution": "Some of these results are doubtful; see the notes after them.", "structure": {"cell": {"a": 5.688, "b": 14.277, "c": 7.705, "beta": 110.46}, "sites": [["La", "2a", 0, 0, 0], ["Mg", "2c", 0, 0, 0.5], ["Mg", "4e", 0.25, 0.25, 0], ["Mg", "8j", 0.0964, 0.3971, 0.2259], ["Mg", "8j", 0.1977, 0.1673, 0.3626], ["Rh", "2d", 0, 0.5, 0.5]], "relaxed_in": "r²SCAN", "starting_structure": "a calculated one from the Alexandria database"}, "values": {"filled_shells": {"La 5d": {"electrons_per_atom": 3.1, "centre_eV": -1.24, "lower_mark_eV": -3.5, "upper_mark_eV": -0.2}, "La 4f": {"electrons_per_atom": 0.1, "centre_eV": -0.98, "lower_mark_eV": -2.7, "upper_mark_eV": -0.1}, "Rh 4d": {"electrons_per_atom": 9.0, "centre_eV": -1.97, "lower_mark_eV": -2.9, "upper_mark_eV": -1.0}}, "states_at_the_fermi_level_per_eV_per_atom": 0.53, "mean_states_per_eV_per_atom_in_ranges_from_the_fermi_level": {"−1.5 to 0 eV": 0.55, "−0.3 to 0 eV": 0.53, "0 to 0.3 eV": 0.51, "0 to 1.5 eV": 0.43}, "shares_at_the_fermi_level_percent": {"La 5d": 25, "Rh 4d": 9, "La 4f": 2, "the rest": 64}, "states_at_the_fermi_level_per_eV_per_atom_of_its_element": {"La 5d": 1.74, "La 4f": 0.1, "Rh 4d": 0.62}}, "ground_state": {"method": "r²SCAN", "program": "our DFT code", "energy_above_hull_meV_per_atom": 29, "magnetic_order": "none"}, "notes_on_the_results": {"notes": ["Within 1.5 eV of the Fermi level the density of states, per eV and atom and averaged over about 0.1 eV, is highest (0.69) at the lower end of that range. Within 1.5 eV of the Fermi level it is lowest (0.35) at +1.00 eV.", "The rest of the states lies in shells that aren't named, such as most elements' outer s, or in no orbital, as between the atoms. At the Fermi level it is so large that the named shells are a poor description. Most metals' empty p shells aren't projected on, so their neighbours' counts and shares take in part of that weight."]}, "run_times": {"this_property": ["Our DFT code, r²SCAN single point with density of states (13 atoms, 245 k-points, 1,521-point k-mesh for the density of states): 51 s on 16 vCPUs (AMD EPYC)."]}}